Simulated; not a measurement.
{"material": "amorphous Si₅₉P₂₇Al₁₄ oxide", "nominal_atomic_percent": {"Al": 4.57, "O": 67.37, "P": 8.81, "Si": 19.25}, "how_its_cells_were_made": "The learned potential PET-MAD-S 1.6 cooled 6 melts of about 102 atoms (starting temperature 4300 to 4500 K) at 95 to 99 K/ps, with its pressure corrected to DFT's, to 45% of their starting temperature, and then to 300 K in a few ps. VASP, in r²SCAN+rVV10 without spin, then relaxed each glass's atoms and volume at 0 K. Springs kept the hot anions from pairing. So fast a quench leaves more disorder than a real glass has, and the composition may really crystallise or unmix.", "cell": "Number 3 of 6. One cell's values scatter about the glass's.", "atoms_in_the_cell": {"Al": 5, "O": 70, "P": 9, "Si": 20}, "structure": {"method": "A learned potential's quench, last relaxed in r²SCAN+rVV10 by our DFT code.", "cubic_cell_side_angstrom": 11.348, "positions_angstrom": {"Al": [[11.32, 2.52, 7.5], [8.54, 7.26, 10.81], [1.69, 11.22, 7.67], [9.45, 2.57, 2.77], [2.46, 2.05, 5.75]], "O": [[8.89, 5.64, 0.12], [2.72, 5.9, 8.03], [3.81, 2.8, 6.51], [8.71, 2.38, 4.34], [11.15, 2.05, 2.98], [1.16, 4.02, 2.33], [7.75, 0.74, 5.99], [2.54, 6.01, 1.56], [10.4, 8.35, 4.32], [9.33, 8.25, 0.67], [9.6, 10.5, 1.84], [1.33, 10.01, 6.48], [4.94, 6.73, 0.97], [10.09, 5.86, 5.08], [6.65, 0.16, 0.44], [1.3, 1.4, 6.87], [1.31, 5.97, 5.94], [3.75, 9.76, 5.22], [2.39, 5.09, 10.27], [2.18, 2.61, 11.08], [10.24, 3.59, 11.06], [8.02, 7.39, 4.09], [4.45, 4.21, 1.31], [10.03, 1.58, 6.34], [3.81, 5.68, 5.87], [9.71, 4.21, 2.08], [5.03, 10.75, 9.84], [0.8, 11.11, 9.12], [3.7, 8.29, 2.68], [6.16, 8.94, 2.88], [2.8, 7.86, 6.48], [3.79, 3.25, 9.15], [2.13, 7.61, 9.86], [1.59, 8.69, 4.19], [10.69, 1.08, 10.88], [6.09, 4.86, 10.92], [1.76, 2.9, 4.38], [8.23, 1.9, 10.47], [6.81, 7.42, 10.64], [5.45, 1.5, 8.21], [6.87, 4.53, 2.01], [5.44, 0.25, 5.07], [3.04, 0.73, 4.67], [7.99, 3.15, 6.53], [9.01, 7.75, 6.53], [11.31, 3.78, 6.26], [4.05, 0.83, 0.53], [3.44, 11.19, 7.79], [8.39, 1.76, 1.73], [4.5, 5.63, 3.44], [10.95, 9.82, 11.09], [1.6, 0.06, 0.29], [7.14, 9.62, 5.2], [6.33, 4.96, 5.4], [10.58, 5.97, 7.62], [0.56, 6.53, 3.13], [6.15, 2.6, 0.5], [5.83, 4.03, 7.75], [1.15, 3.29, 8.69], [11.3, 5.59, 0.73], [7.93, 5.59, 7.49], [6.02, 10.51, 7.39], [2.19, 1.78, 2.19], [10.03, 2.47, 8.67], [4.37, 10.73, 3.02], [9.08, 7.39, 9.19], [5.58, 7.45, 5.01], [0.12, 8.77, 1.9], [4.87, 9.68, 0.87], [4.42, 6.5, 9.71]], "P": [[5.99, 4.06, 0.93], [2.64, 6.35, 6.57], [2.86, 6.39, 9.59], [4.11, 11.07, 4.52], [1.19, 2.65, 3.01], [9.96, 4.75, 0.68], [4.72, 9.26, 2.34], [10.23, 9.41, 1.08], [8.71, 1.98, 5.8]], "Si": [[2.3, 3.5, 9.72], [6.66, 10.93, 5.99], [5.13, 5.91, 4.88], [1.05, 5.59, 1.94], [0.33, 8.12, 3.36], [5.14, 11.1, 0.05], [0.34, 11.2, 10.62], [9.12, 6.69, 7.78], [9.79, 2.23, 10.2], [5.62, 6.44, 10.87], [4.08, 5.72, 1.89], [11.11, 5.32, 6.24], [4.68, 2.89, 7.86], [4.93, 11.32, 8.33], [6.74, 8.34, 4.31], [9.37, 7.33, 5.01], [2.24, 9.13, 5.58], [7.45, 1.57, 0.49], [7.04, 4.45, 6.79], [2.51, 1.33, 0.63]]}}, "density": {"method": "The volume that VASP's r²SCAN+rVV10 gave after the learned potential's quench.", "known_error": "It was 4% from the measured density (root mean square) in 45 oxide glasses and dense films.", "g_per_cm3": 2.38}, "thermal_conductivity": {"method": "Calculated by the harmonic theory of Allen and Feldman, in r²SCAN+rVV10 without spin, by our plane-wave PAW DFT code. That relaxed the cell's atoms again at its volume, to 0.003 eV/Å, and found its force constants by perturbation theory, at 500 eV and Γ. They were interpolated to 4×4×4 wavevectors, with the long-ranged forces of the Born charges. A mode's diffusivity sums its couplings to the others by the heat flux, and we gave that sum's delta function a Gaussian's standard deviation of 1.4 meV, which is four spacings of the lower half of the modes. The modes have Bose–Einstein statistics, and the structure is frozen at every temperature. Anharmonicity, the long free paths of sound waves, any electrons' heat and a film's interfaces are left out.", "known_error": "It usually reads low, and it failed its check on films. For about 55 bulk oxide glasses at room temperature, it gave a median 0.8 of the measured value, and 0.65 to 1.1 for eight in ten. About a quarter of those were measured as diffusivities, which we multiplied by our own heat capacities. For 19 oxide and nitride films the median was 0.8 too, but that range was 0.5 to 1.6, and it predicted the changes between one laboratory's films no better than assuming none. In–Zn and In–Ga–Zn oxides read 0.45 to 0.75, and no oxide of Hf or Zr could be checked. Other temperatures are nearly unchecked, and the cold values can be much lower still, as Si₃N₄'s was at 100 K.", "at_300_k_w_per_m_k": 0.923, "along_x_y_and_z_at_300_k_w_per_m_k": [1.04, 0.755, 0.976], "by_temperature_w_per_m_k": {"100 K": 0.476, "150 K": 0.649, "200 K": 0.77, "250 K": 0.857, "300 K": 0.923, "400 K": 1.01, "500 K": 1.07, "600 K": 1.11}}, "dielectric_response": {"method": "Perturbation theory in r²SCAN+rVV10 by our DFT code, on a shifted 2×2×2 mesh, with the ions' part from the harmonic modes at Γ. One soft mode can dominate that part in a cell.", "known_error": "These weren't themselves checked against measurements. In 356 oxide cells both constants were a median 2% above those of a method in VASP, whose static constant erred by about 25% against measured oxides. That one was 1.6 to 1.8 times too high for five of nine films with much La or Zr, and only 0.4 to 0.6 of the four highest measured constants, those of Nb₂O₅, SrTa₂O₆, LaLuO₃ and a bismuth borate.", "electronic_dielectric_constant": 2.24, "static_dielectric_constant": 4.3, "mean_born_charges_e": {"Al": 2.85, "O": -1.59, "P": 3.52, "Si": 3.26}}, "run_times": ["r²SCAN+rVV10 relaxation, perturbation theory with a field and Allen–Feldman sums in our DFT code (104 atoms): 530 s on 16 vCPUs (AMD EPYC)."]}